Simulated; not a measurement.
{"formula": "ZnTe", "space_group": "F-43m", "property": "point defect", "of": {"defect": "Cr on Zn's site"}, "method": {"name": "r²SCAN+rVV10 supercell at one k-point, searched from several starting structures in PBEsol, corrected for its size, and set against HSE06's band edges, with the energies of the states that are stable or nearly so from a larger supercell of 128 atoms", "program": "VASP 6.6.1, with our DFT code for the band edges and the permittivity, and pydefect 0.10.1 for the correction", "known_error": "Twenty-nine levels of Ti to Cu, nearly all in tetrahedral semiconductors, were 0.2 eV from measured ones on average, but both in gaps of over 3.5 eV were 0.8 too high; formation energies were 0.5 eV off for Schottky and Frenkel pairs, nearly all in halides, and a like calculation of neutral oxygen vacancies was 0.8 eV off; those tests had no larger supercell. This method failed a later check on 3d metals on a host atom's site, though it would have passed without the cases in Ge. It missed 8 of 35 measured levels, and we allowed at most a fifth. With each missed one put at a band edge, it was off by 19% of the gap on average, and a guess of mid-gap by 23%. That leaves out 10 more, which it hadn't been run for. Of the 19 in hosts other than Ge it missed 1, and was off by 10%, against that guess's 24%."}, "notes": ["Charges from +4 to −2 were calculated, in a supercell of 54 atoms whose images lie 12.9 Å apart. There, at one mean-value k-point, away from Γ, VASP relaxed 39 defect structures with PBEsol, and then, with r²SCAN+rVV10, the best at each charge that the defect held. A relaxation stops, often at its first step in the second functional, once it is predicted to gain under 4 meV more in the first or 8 meV in the second, and that gain is counted. One that runs out of steps may have up to 50 meV left. The size correction (after Kumagai and Oba) uses a static permittivity of 10.3.", "The remaining notes are on the crystal's structure and ground state.", "The gap in r²SCAN+rVV10 is typically 20 to 30% too narrow, by our tests.", "With spin–orbit coupling a gap in r²SCAN+rVV10 is usually too narrow, so it needn't be nearer the real one than the gap without."], "caution": "Some of these results are doubtful; see the notes after them.", "values": {"host_band_gap_eV": 2.32, "stable_charges": [1, 0, -1], "further_charges_may_be_stable": true, "transition_levels": [{"charges": "+1/0", "above_valence_band_eV": 0.39, "below_conduction_band_eV": 1.93}, {"charges": "0/-1", "above_valence_band_eV": 1.24, "below_conduction_band_eV": 1.08}], "formation_energy_with_fermi_level_at_valence_band_top_eV": {"+2": 1.02, "+1": 0.52, "0": 0.91, "-1": 2.15}, "formation_energy_with_fermi_level_in_mid_gap_eV": 0.91, "growth_for_these_energies": {"favours_the_defect": "most", "chemical_potentials_from_elements_at_0_K_eV": {"Cr": 0.0, "Zn": -0.27}, "in_equilibrium_with": ["elemental Cr", "solid Cr₃Te₄ from the Materials Project"]}, "unpaired_electrons": {"+1": 3, "0": 4, "-1": 5}, "capture_of_a_carrier": {"charge_before": -1, "captures": "hole", "zero_phonon_line_eV": 1.24, "relaxation_energy_eV": 0.12, "mean_phonon_energy_meV": null, "huang_rhys_factor": null, "classical_barrier_to_nonradiative_capture_eV": null, "emission_peak_if_radiative_eV": 1.13, "emission_width_at_300_K_eV": 0.18}}, "measured": ["Measured on ZnTe (F-43m): defect level above the valence band 1.4 eV (for Cr, acceptor (-/0), substitutional on cation site)."], "structure": {"cell": {"a": 6.082}, "sites": [["Zn", "4a", 0, 0, 0], ["Te", "4c", 0.25, 0.25, 0.25]], "relaxed_in": "r²SCAN+rVV10", "starting_structure": "a measured one from the Crystallography Open Database"}, "ground_state": {"method": "r²SCAN+rVV10", "program": "our DFT code", "energy_above_hull_meV_per_atom": 0, "magnetic_order": "none"}, "notes_on_the_results": {"notes": ["Aligned by the mean electrostatic potential, HSE06's valence-band top lies 0.26 eV below r²SCAN+rVV10's, and its conduction-band bottom 0.22 eV above r²SCAN+rVV10's, whose gap is 1.84 eV with the supercell's settings. These values leave out spin–orbit coupling, which narrows the ground state's gap by 0.28 eV. Unless it is said below, a deep level stays put while those edges move, so its depth changes by that edge's shift.", "With r²SCAN+rVV10, VASP also relaxed the states that are stable or nearly so in a larger supercell, of 128 atoms whose images lie 17.2 Å apart, and corrected them likewise. That changed their energies by +0.06 eV at +1, +0.06 eV at 0 and −0.03 eV at −1. The results include those changes, while the structures, the relaxation that follows a capture and any other state's energy are the first cell's. Counting from the valence-band top, the first cell alone gave (+1/0) at 0.39 eV; (0/−1) at 1.33 eV.", "At a charge of +1, with three unpaired electrons and 83% of the atoms' spin on one Cr, it has 4 Te at 2.67 Å, where Zn had 4 Te at 2.63 Å. At a charge of 0, with four unpaired electrons and 92% of the atoms' spin on one Cr, it has 4 Te at 2.69 Å, where Zn had 4 Te at 2.63 Å. At a charge of −1, with five unpaired electrons and 93% of the atoms' spin on one Cr, it has 4 Te at 2.69 Å, where Zn had 4 Te at 2.63 Å.", "At a charge of −1 the defect can capture a hole from the valence-band top, which frees 1.24 eV. The atoms then move, by 1.8 amu^½ Å in mass-weighted distance, and give 0.12 eV to phonons, so the emission peaks at 1.13 eV. Of that relaxation, 0.05 eV is the correction for the cell's size, mostly for the ions' polarisation beyond it. The motion and its forces are only those within the cell. They relax too little within the cell for the phonons' energy to be told from noise, but by a classical estimate the band is 0.18 eV wide at half its height at 300 K. As it came, that energy is 21 meV, for a Huang–Rhys factor of 5.5, which is only for information. The two states' parabolas cross 2.7 eV up, which is the classical barrier to capture without light. Any error in HSE06's gap passes into these energies. This isn't the light of a transition within Cr's own d or f shells, which wasn't calculated. With so little relaxation the barrier can't be told from noise either. In our tests in GaN, this method's emission peaks were 0.15 to 0.9 eV too low.", "Where Cr has a partly filled d or f shell, its levels are less sure, since r²SCAN misplaces such a shell. At a charge of +2 a state with four unpaired electrons lay lowest in PBEsol, but had some of its charge in a band. So the one that was kept, with two unpaired electrons, may be an excited state, and that charge more stable than it seems.", "With the Fermi level at the valence-band top, the formation energy is 3.77 eV at a charge of +4 and 6.98 eV at −2. By these runs those charges are never stable, and in a larger cell the defect may not keep them.", "With the Fermi level less than 0.17 eV below the conduction-band bottom its energy is below zero, so it would form until it had pushed the Fermi level back.", "At a charge of +2, where it isn't stable, the last carriers may be the band's own, which only so small a cell holds near the defect. Only the nearest neighbours are listed, so longer bonds may be left out.", "The functionals r²SCAN+rVV10 and HSE06 agree that this defect can turn positive (a donor level) or negative (an acceptor level), and that it is stable at a charge of +1, 0 and −1. A level counts here however deep it is, and needn't dope the crystal. Further charges may be stable in r²SCAN+rVV10. The defect has no settled list of charges in DD-RSH-CAM. Of the levels that can be compared, (+1/0) differs most: r²SCAN+rVV10 and HSE06 put it 17% and 5% of the way up their gaps, and differ by 12% of the gap. Levels that aren't settled in DD-RSH-CAM are left out of this comparison, and the functionals may differ more on those. These results aren't independent: each hybrid starts from r²SCAN+rVV10's structures and spins and tries no other charge, and r²SCAN+rVV10 takes HSE06's band edges.", "Across a series of dopants on Zn's site in this crystal, r²SCAN+rVV10 and HSE06 agree on the trend of the levels that both give as values. Among 5 dopants, 13 pairs of those levels have the same charges and lie at least 5% of the gap apart in some functional, and both put 13 of these pairs in the same order. That leaves out any level that one of them doesn't settle, on which they may agree less. On whether a dopant can turn positive, negative, both or neither anywhere in the gap, they agree for 4 of the 5 whose stable charges both give. DD-RSH-CAM has too few of those levels to be compared."]}, "run_times": {"this_property": ["Our DFT code, r²SCAN single point, 2 runs (2 atoms): 4 s (6×6×6 k-mesh) and 5 s (9×9×9 k-mesh) on 4 vCPUs (AMD EPYC).", "Our DFT code, r²SCAN single point with band energies, 3 runs (2 atoms): from 3 s (6×6×6 k-mesh, bands at 9 k-points) to 4 s (6×6×6 k-mesh, bands at 45 k-points) on 4 vCPUs (AMD EPYC), summing to 10 s.", "Our DFT code, HSE06 single point with band energies (2 atoms, 6×6×6 k-mesh, bands at 3 k-points): 14 s on 16 vCPUs (AMD EPYC).", "Our DFT code, r²SCAN DFPT Γ-point phonons, permittivity and Born charges with their ground state (2 atoms, 7×7×7 k-mesh, further k-points of its own for the field's response): 13 s on 4 vCPUs (AMD EPYC).", "pydefect, finite-size charge corrections, 43 runs: 1 to 4 s each on 4 vCPUs (AMD EPYC), summing to 1.8 min.", "Its runs, timed or not, include those on the perfect crystal, and any on an element, but not those behind its hull of competing phases."]}}